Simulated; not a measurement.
{"material": "amorphous Si₅₇Sr₃₅Al₈ oxynitride with 36% N", "family": "silicate glasses and oxynitrides", "design": {"base": "Si", "second": "Sr", "second_percent": 35, "third": "Al", "third_percent": 8, "fourth": null, "fourth_percent": 0, "nitrogen": 36}, "nominal_atomic_percent": {"Al": 3.38, "N": 20.77, "O": 36.93, "Si": 24.11, "Sr": 14.8}, "method": "One cell of this glass, which learned potentials quenched from the melt and DFT then relaxed. One cell's values scatter about the glass's. Springs kept the hot anions from pairing. So fast a quench leaves more disorder than a real glass has, and the composition may really crystallise or unmix. VASP then calculated the cells in r²SCAN+rVV10 at one k-point, without spin. A cell counts as relaxed if no force is over 0.15 eV/Å. A learned potential proposes how the ions follow a strain or a field, and directions in which it slides are pinned. That can leave one cell's modulus a fifth too high. The moduli are Voigt's averages, an upper bound. Neighbours are counted within 1.32 times the cation's usual distance to its three nearest anions, and their means are over the cations. The mean bond length averages each kind of bond's median. The formation energy is from the elements' crystals and molecules, whose runs had their own cutoff and k-meshes, with no correction. The electrons' responses are plain r²SCAN's. The spectrum is of independent electrons on a finer mesh, with the empty bands raised by HSE06's shift. Tauc's line is fitted where α is 30,000 to 200,000 per cm, and no gap is given where it ends well below the cells' lowest transitions. The index is at 633 nm, from ε∞ in a finite field, with that spectrum's dispersion.", "check_against_measurements": {"summary": "Against measurements on dense films and bulk glasses of oxides and oxynitrides, this method's mean error, and its root-mean-square error in a change, were: density 1% low and 5% (45 cases); Young's modulus 18% low and 21% (29 cases); index 1% high and 3% (34 cases); dielectric constant κ 3% low and 37% (76 cases); Tauc gap 13% low and 23% (31 cases, and 1 with no value). Over amorphous materials of all sorts, they were 1% high and 2% for 50 bond lengths, and 1% high and 13% for 53 coordination numbers. No formation energy or thermal conductivity was compared.", "properties": {"density": {"bar": "met", "least_change_taken_as_resolved": "12%"}, "Young's modulus": {"bar": "missed, with an error in a change of 21% (23% among films), against a bar of 11% and 64% for predicting no change", "least_change_taken_as_resolved": "26%"}, "refractive index": {"bar": "missed, with an error in a change of 4.1% among films, against a bar of 3.5% and 19% for predicting no change", "least_change_taken_as_resolved": "7%"}, "dielectric constant κ": {"bar": "missed, with an error in a change of 37% (45% among films), against a bar of 15% and 90% for predicting no change", "least_change_taken_as_resolved": "45%"}, "Tauc gap": {"bar": "missed, with an error in a change of 23%, against a bar of 9% and 39% for predicting no change", "least_change_taken_as_resolved": "26%"}, "mean bond length": {"bar": "missed, with an error in a change of 2.7% among films, against a bar of 2% and 22% for predicting no change", "least_change_taken_as_resolved": "4%"}, "mean coordination number": {"bar": "missed, with an error in a change of 13% (15% among films), against a bar of 10% and 69% for predicting no change", "least_change_taken_as_resolved": "17%"}}}, "atoms_in_the_cell": {"Al": 4, "N": 20, "O": 36, "Si": 23, "Sr": 14}, "density_g_per_cm3": 3.328, "youngs_modulus_gpa": 85.032, "mean_coordination": 4.854, "mean_bond_length_angstrom": 2.131, "formation_energy_ev_per_atom": -2.425, "static_dielectric_constant": 8.273, "refractive_index": 1.733, "tauc_gap_ev": 4.822, "bulk_modulus_gpa": 65.828, "shear_modulus_gpa": 33.094, "electronic_dielectric_constant": 2.935, "hse06_gap_between_levels_at_gamma_ev": 3.645, "failures": [], "structure_from_the_learned_potential": {"cubic_cell_side_angstrom": 11.243, "positions_angstrom": {"Al": [[9.136, 5.33, 0.056], [1.301, 0.245, 2.802], [8.879, 9.853, 10.636], [1.803, 7.198, 1.839]], "N": [[7.539, 7.215, 7.42], [7.756, 3.236, 3.811], [8.567, 0.463, 3.587], [10.421, 4.032, 3.611], [3.615, 6.42, 8.862], [1.622, 3.477, 3.589], [4.881, 10.211, 3.068], [11.038, 10.602, 2.135], [7.001, 9.661, 4.737], [2.54, 5.945, 0.571], [2.34, 1.374, 1.754], [0.844, 3.849, 1.2], [10.949, 5.464, 10.569], [3.603, 4.092, 7.747], [8.21, 6.12, 9.969], [3.045, 8.019, 2.74], [8.306, 8.99, 9.213], [8.419, 5.258, 1.814], [0.107, 1.113, 3.965], [1.443, 0.643, 10.462]], "O": [[10.764, 10.11, 10.595], [8.511, 3.715, 10.703], [2.071, 4.085, 10.014], [4.582, 9.084, 5.681], [4.018, 9.761, 8.985], [5.78, 0.482, 8.805], [10.157, 7.089, 8.361], [0.206, 3.02, 5.956], [6.487, 5.632, 3.668], [5.039, 0.356, 5.468], [9.49, 4.464, 8.328], [5.28, 3.466, 4.855], [9.86, 10.04, 4.737], [9.016, 2.505, 1.895], [5.236, 6.065, 6.572], [1.003, 9.869, 8.39], [10.701, 0.745, 8.649], [6.58, 4.894, 8.467], [0.726, 8.238, 0.849], [9.3, 8.918, 0.89], [3.618, 3.673, 1.728], [5.435, 5.483, 1.328], [4.503, 4.451, 10.548], [6.498, 1.417, 2.052], [8.36, 0.039, 6.476], [0.69, 5.178, 7.974], [7.613, 2.722, 8.617], [3.316, 0.931, 8.058], [2.827, 10.211, 1.108], [0.746, 6.167, 2.876], [2.361, 10.52, 3.757], [7.378, 4.74, 5.978], [6.8, 7.525, 1.608], [2.794, 6.34, 6.061], [8.281, 0.119, 11.2], [4.087, 0.681, 10.744]], "Si": [[8.023, 4.25, 9.171], [6.762, 5.804, 7.1], [7.821, 1.792, 2.835], [3.733, 5.767, 7.235], [2.146, 3.0, 1.999], [4.244, 0.122, 9.139], [0.523, 4.597, 2.738], [5.374, 10.158, 4.7], [0.495, 11.002, 9.448], [3.349, 9.635, 2.675], [2.668, 0.429, 0.325], [0.234, 2.726, 4.376], [8.928, 3.947, 2.778], [3.443, 4.768, 9.292], [8.261, 10.665, 4.985], [3.99, 4.963, 0.799], [1.222, 4.928, 11.143], [10.203, 11.167, 3.531], [10.663, 5.566, 8.836], [6.631, 4.242, 4.594], [8.507, 7.362, 8.808], [6.87, 6.032, 2.097], [10.845, 9.385, 0.961]], "Sr": [[7.131, 9.836, 2.072], [6.605, 1.73, 10.733], [10.179, 1.699, 11.19], [2.294, 8.276, 9.898], [9.287, 2.2, 7.062], [0.68, 5.521, 5.69], [6.414, 9.615, 7.502], [5.395, 2.351, 7.14], [1.567, 2.636, 8.073], [5.869, 6.834, 10.272], [10.001, 9.603, 7.354], [4.524, 1.593, 3.434], [2.797, 10.358, 6.466], [4.5, 7.066, 4.405]]}}, "structure_relaxed_by_dft": {"cubic_cell_side_angstrom": 11.228, "positions_angstrom": {"Al": [[9.12, 5.333, 0.074], [1.304, 0.233, 2.792], [8.875, 9.851, 10.608], [1.809, 7.183, 1.838]], "N": [[7.545, 7.197, 7.401], [7.738, 3.234, 3.809], [8.561, 0.463, 3.581], [10.419, 4.039, 3.65], [3.593, 6.412, 8.853], [1.637, 3.448, 3.598], [4.892, 10.21, 3.038], [11.024, 10.571, 2.133], [6.992, 9.621, 4.718], [2.539, 5.928, 0.581], [2.335, 1.359, 1.743], [0.836, 3.844, 1.214], [10.929, 5.441, 10.567], [3.596, 4.082, 7.741], [8.195, 6.111, 9.956], [3.092, 8.003, 2.684], [8.31, 8.986, 9.182], [8.426, 5.269, 1.836], [0.119, 1.103, 3.962], [1.439, 0.66, 10.435]], "O": [[10.762, 10.085, 10.575], [8.477, 3.721, 10.712], [2.074, 4.062, 10.023], [4.553, 9.075, 5.644], [4.015, 9.745, 8.987], [5.785, 0.479, 8.777], [10.151, 7.068, 8.348], [0.192, 3.003, 5.974], [6.497, 5.648, 3.684], [5.064, 0.362, 5.44], [9.476, 4.452, 8.333], [5.238, 3.48, 4.825], [9.849, 10.002, 4.718], [9.039, 2.516, 1.91], [5.208, 6.075, 6.567], [1.004, 9.863, 8.361], [10.667, 0.743, 8.643], [6.554, 4.905, 8.477], [0.723, 8.21, 0.846], [9.278, 8.899, 0.871], [3.61, 3.648, 1.716], [5.437, 5.448, 1.358], [4.508, 4.452, 10.54], [6.502, 1.432, 2.034], [8.354, 0.014, 6.462], [0.701, 5.146, 7.985], [7.584, 2.733, 8.617], [3.321, 0.925, 8.025], [2.842, 10.194, 1.072], [0.774, 6.157, 2.893], [2.374, 10.488, 3.732], [7.333, 4.706, 5.994], [6.773, 7.513, 1.579], [2.746, 6.31, 6.046], [8.287, 0.135, 11.188], [4.084, 0.704, 10.711]], "Si": [[7.998, 4.268, 9.176], [6.73, 5.799, 7.099], [7.826, 1.8, 2.826], [3.702, 5.756, 7.227], [2.133, 2.983, 1.998], [4.247, 0.123, 9.114], [0.539, 4.586, 2.764], [5.372, 10.139, 4.674], [0.491, 10.988, 9.433], [3.371, 9.622, 2.638], [2.665, 0.433, 0.309], [0.246, 2.717, 4.393], [8.934, 3.958, 2.804], [3.439, 4.759, 9.284], [8.245, 10.634, 4.965], [3.988, 4.952, 0.807], [1.221, 4.918, 11.142], [10.198, 11.148, 3.525], [10.655, 5.545, 8.84], [6.608, 4.239, 4.589], [8.497, 7.349, 8.796], [6.869, 6.024, 2.104], [10.828, 9.36, 0.953]], "Sr": [[7.131, 9.825, 2.048], [6.59, 1.739, 10.71], [10.165, 1.739, 11.149], [2.283, 8.272, 9.879], [9.253, 2.18, 7.074], [0.573, 5.59, 5.725], [6.396, 9.595, 7.486], [5.389, 2.359, 7.127], [1.557, 2.631, 8.075], [5.846, 6.85, 10.288], [10.002, 9.55, 7.32], [4.528, 1.602, 3.409], [2.786, 10.373, 6.42], [4.464, 7.034, 4.4]]}}, "run_times": ["melt and quench on the learned potential PET-MAD-S 1.6 (with VASP's single points, to correct its pressure), 6 runs (97 to 104 atoms): 3,644 to 7,431 s each on 4 vCPUs (AMD EPYC, Intel Xeon).", "r²SCAN+rVV10 relaxation in VASP, 6 runs (97 to 104 atoms): 260 to 1,908 s each on 16 vCPUs (AMD EPYC, Intel Xeon).", "r²SCAN response to a field in VASP, 4 runs (97 to 104 atoms): 1,197 to 3,197 s each on 16 vCPUs (AMD EPYC, Intel Xeon).", "r²SCAN+rVV10 force constants in VASP, 4 runs (97 to 104 atoms): 532 to 775 s each on 16 vCPUs (AMD EPYC, Intel Xeon).", "r²SCAN+rVV10 elastic constants in VASP, 6 runs (97 to 104 atoms): 666 to 1,323 s each on 16 vCPUs (AMD EPYC, Intel Xeon).", "HSE06 levels in VASP, 4 runs (97 to 104 atoms): 185 to 257 s each on 16 vCPUs (AMD EPYC, Intel Xeon).", "r²SCAN optical spectrum in VASP, 4 runs (97 to 104 atoms): 630 to 2,192 s each on 16 vCPUs (AMD EPYC, Intel Xeon)."]}